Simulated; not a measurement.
{"formula": "Na2In2B2P4O16(OH)2", "space_group": "P2_1/c", "property": "electric field gradients and quadrupole couplings", "method": {"name": "r²SCAN", "program": "dft", "known_error": "In our tests on 74 crystals, 83 quadrupole couplings of various elements lay typically 10% from the measured ones, and within 25% four times in five, though small ones can be far off."}, "notes": ["The gradients are for atoms at rest. Vzz is the tensor's principal value of largest size. A coupling is the size of eQVzz/h, for the isotope's tabulated quadrupole moment Q (Stone, IAEA, INDC(NDS)-0833, 2021). A site's number counts its element's sites in the structure's order.", "Spin–orbit coupling is left out, which can move the gradients at and beside In. In our tests it moved some heavy elements' by next to nothing, and Bi's in Bi₂Se₃ by over half.", "Our tests had no ²H. Where water or a CH₃, NH₃ or NH₄ group turns, a measured coupling is an average, and can be far smaller.", "The remaining notes are on the crystal's structure and ground state.", "The gap in r²SCAN is typically 20 to 30% too narrow, by our tests."], "caution": "Some of these results are doubtful; see the notes after them.", "structure": {"cell": {"a": 5.183, "b": 16.823, "c": 8.98, "beta": 121.25}, "sites": [["Na", "4e", 0.0225, 0.1617, 0.1643], ["In", "4e", 0.4773, 0.6598, 0.7992], ["H", "4e", 0.2709, 0.4711, 0.0204], ["B", "4e", 0.3517, 0.5242, 0.2432], ["P", "4e", 0.233, 0.6689, 0.0781], ["P", "4e", 0.2609, 0.0873, 0.9325], ["O", "4e", 0.0164, 0.6358, 0.6198], ["O", "4e", 0.0586, 0.1993, 0.5794], ["O", "4e", 0.1486, 0.5862, 0.1248], ["O", "4e", 0.1777, 0.0132, 0.8116], ["O", "4e", 0.3436, 0.7199, 0.2406], ["O", "4e", 0.362, 0.0572, 0.1199], ["O", "4e", 0.4227, 0.0317, 0.6431], ["O", "4e", 0.4871, 0.6587, 0.0398], ["O", "4e", 0.4852, 0.6328, 0.5665]], "relaxed_in": "r²SCAN", "starting_structure": "a measured one from the Crystallography Open Database"}, "values": {"sites": {"Na": {"Vzz_1e21_V_per_m2": -0.51, "asymmetry": 0.36, "isotope": "23Na", "quadrupole_coupling_size_MHz": 1.28, "highest_NQR_line_MHz": 0.653}, "In": {"Vzz_1e21_V_per_m2": -1.14, "asymmetry": 0.99, "isotope": "115In", "quadrupole_coupling_size_MHz": 21.3, "highest_NQR_line_MHz": 3.25}, "H": {"Vzz_1e21_V_per_m2": 4.07, "asymmetry": 0.12, "isotope": "2H", "quadrupole_coupling_size_MHz": 0.281, "highest_NQR_line_MHz": 0.219}, "B": {"Vzz_1e21_V_per_m2": -0.27, "asymmetry": 0.81, "isotope": "11B", "quadrupole_coupling_size_MHz": 0.264, "highest_NQR_line_MHz": 0.146}, "P1": {"Vzz_1e21_V_per_m2": 3.06, "asymmetry": 0.14}, "P2": {"Vzz_1e21_V_per_m2": -3.22, "asymmetry": 0.67}, "O1": {"Vzz_1e21_V_per_m2": 10.1, "asymmetry": 0.3, "isotope": "17O", "quadrupole_coupling_size_MHz": 6.27, "highest_NQR_line_MHz": 1.85}, "O2": {"Vzz_1e21_V_per_m2": 9.64, "asymmetry": 0.49, "isotope": "17O", "quadrupole_coupling_size_MHz": 5.97, "highest_NQR_line_MHz": 1.72}, "O3": {"Vzz_1e21_V_per_m2": 11.5, "asymmetry": 0.48, "isotope": "17O", "quadrupole_coupling_size_MHz": 7.1, "highest_NQR_line_MHz": 2.05}, "O4": {"Vzz_1e21_V_per_m2": 11.7, "asymmetry": 0.36, "isotope": "17O", "quadrupole_coupling_size_MHz": 7.27, "highest_NQR_line_MHz": 2.13}, "O5": {"Vzz_1e21_V_per_m2": 9.61, "asymmetry": 0.36, "isotope": "17O", "quadrupole_coupling_size_MHz": 5.95, "highest_NQR_line_MHz": 1.74}, "O6": {"Vzz_1e21_V_per_m2": 11.9, "asymmetry": 0.4, "isotope": "17O", "quadrupole_coupling_size_MHz": 7.34, "highest_NQR_line_MHz": 2.14}, "O7": {"Vzz_1e21_V_per_m2": -12.2, "asymmetry": 0.88, "isotope": "17O", "quadrupole_coupling_size_MHz": 7.53, "highest_NQR_line_MHz": 2.03}, "O8": {"Vzz_1e21_V_per_m2": 9.63, "asymmetry": 0.44, "isotope": "17O", "quadrupole_coupling_size_MHz": 5.96, "highest_NQR_line_MHz": 1.73}, "O9": {"Vzz_1e21_V_per_m2": 8.91, "asymmetry": 0.56, "isotope": "17O", "quadrupole_coupling_size_MHz": 5.51, "highest_NQR_line_MHz": 1.57}}}, "ground_state": {"method": "r²SCAN", "program": "dft", "energy_above_hull_meV_per_atom": 0, "magnetic_order": "none"}, "notes_on_the_results": {"notes": ["By Löwdin's projections, In's p orbital along the axis of Vzz holds 0.37 electrons, and the two across it 0.37 each on average. These counts move charge from anions to cations, so they compare only between sites with like neighbours, and to about 0.03 electron. In our tests an imbalance of under 0.2 electron followed the gradient poorly.", "Where the asymmetry is near 1, Vzz's sign and axis say little.", "The remaining notes are on the crystal's structure and ground state.", "Learned potentials relaxed some other structures of this formula and put them higher, and DFT didn't calculate them, so one may still be lower."]}, "run_times": {"this_property": ["r²SCAN single point with electric field gradients (60 atoms, 72 k-points): 43 s on 16 vCPUs (Intel Xeon).", "r²SCAN single point (60 atoms, 72 k-points): 67 s on 16 vCPUs (Intel Xeon).", "Together these used 29 vCPU-minutes."]}}